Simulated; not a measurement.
{"formula": "CaLaGe3", "space_group": "Cmcm", "property": "Bader charges", "method": {"name": "r²SCAN, with Bader's analysis of the density", "program": "our DFT code", "known_error": "In our tests on over 100 crystals, our DFT code's and VASP's mean charges of an element differed by 0.01 e in the median, and by about 0.3 e at most, in perchlorates, where our DFT code's match a calculation with all the electrons."}, "notes": ["Sites are numbered by element in the order of the structure's list, and are given only where an element's atoms differ by 0.05 e or more.", "A Bader charge is not an oxidation state: in a salt it's usually smaller, and in an alloy it also counts how the atoms share the space.", "Our own script averages the atoms' charges, and gives any maximum of the density on a bond between two like atoms of a non-metal or metalloid to those atoms.", "Electrons between the atoms, as in an electride, count as an atom's unless the density has a maximum there."], "values": {"mean_charges_e": {"Ca": 1.35, "La": 1.47, "Ge": -0.94}, "charges_of_unlike_sites_e": {"Ge1": -1.22, "Ge2": -0.74, "Ge3": -0.86}, "mean_basin_volumes_Å3": {"Ca": 14.8, "La": 24.1, "Ge": 27.7}}, "structure": {"cell": {"a": 4.443, "b": 27.23, "c": 4.035}, "sites": [["Ca", "4c", 0, 0.2037, 0.25], ["La", "4c", 0, 0.9254, 0.25], ["Ge", "4c", 0, 0.3178, 0.25], ["Ge", "4c", 0, 0.5273, 0.25], ["Ge", "4c", 0, 0.6249, 0.25]], "relaxed_in": "r²SCAN", "starting_structure": "a calculated one from the Alexandria database"}, "ground_state": {"method": "r²SCAN", "program": "our DFT code", "energy_above_hull_meV_per_atom": 46, "magnetic_order": "none"}, "run_times": {"this_property": ["Our DFT code, r²SCAN single point with Bader charges (10 atoms, 360 k-points): 43 s on 4 vCPUs (AMD EPYC)."]}}